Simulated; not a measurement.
{"formula": "Lu6WO12", "space_group": "R-3", "property": "infrared spectrum", "method": {"name": "r²SCAN, from the harmonic vibrations at Γ and the Born charges", "program": "dft", "known_error": "In our tests of r²SCAN on 200 measured infrared and Raman lines of 41 crystals, half of the frequencies were within 1.6% and nine in ten within 7%, soft ones worst, but no intensity was compared with a measurement."}, "notes": ["By symmetry, the optical modes are 9Ag + 9Eg, seen in Raman spectra alone; and 9Au + 9Eu, seen in infrared spectra alone.", "The lines are at their harmonic, transverse frequencies. Stability away from Γ wasn't calculated. Only some are described one by one, mostly the strongest. Intensities are areas, averaged over directions and for a mole of the formula as it's written. A relative one has the largest as 100, and is null where symmetry forbids the line. Brackets give the direction of the field that is absorbed. Only the main shares of the kinetic energy are given. A line with no motion named may still stretch bonds.", "The values leave out spin–orbit coupling.", "The remaining notes are on the crystal's structure and ground state.", "In a wide-gap oxide of Ti, V, Nb, Ta, Mo or W, the gap in r²SCAN is typically 0 to 15% below the measured edge of absorption, by our tests.", "With spin–orbit coupling a gap in r²SCAN is usually too narrow, so it needn't be nearer the real one than the gap without."], "structure": {"cell": {"a": 9.601, "c": 9.118}, "sites": [["Lu", "18f", 0.0394, 0.2535, 0.6422], ["W", "3a", 0, 0, 0], ["O", "18f", 0.0301, 0.2208, 0.3981], ["O", "18f", 0.0336, 0.1835, 0.8852]], "relaxed_in": "r²SCAN", "starting_structure": "a calculated one from the Alexandria database"}, "values": {"infrared_active_lines": 18, "strongest_line_cm-1": 317, "its_intensity_km_per_mol": 6214, "total_intensity_km_per_mol": 18699, "highest_polar_longitudinal_frequency_cm-1": 696, "lines": [{"frequency_cm-1": 82, "symmetry": "Eg", "relative_intensity": null, "raman_active": true, "kinetic_energy": "Lu 94%"}, {"frequency_cm-1": 97, "symmetry": "Eu (⊥ c)", "relative_intensity": 9, "raman_active": false, "kinetic_energy": "Lu 75%"}, {"frequency_cm-1": 135, "symmetry": "Eu (⊥ c)", "relative_intensity": 18, "raman_active": false, "kinetic_energy": "Lu 41%, O 36%, W 22%"}, {"frequency_cm-1": 252, "symmetry": "Au (∥ c)", "relative_intensity": 24, "raman_active": false, "kinetic_energy": "O 92%"}, {"frequency_cm-1": 316, "symmetry": "Au (∥ c)", "relative_intensity": 51, "raman_active": false, "kinetic_energy": "O 91%"}, {"frequency_cm-1": 317, "symmetry": "Eu (⊥ c)", "relative_intensity": 100, "raman_active": false, "kinetic_energy": "O 76%"}, {"frequency_cm-1": 438, "symmetry": "Eu (⊥ c)", "relative_intensity": 40, "raman_active": false, "kinetic_energy": "O 94%"}, {"frequency_cm-1": 561, "symmetry": "Eu (⊥ c)", "relative_intensity": 10, "raman_active": false, "kinetic_energy": "O 98%", "motion": "stretches W–O"}, {"frequency_cm-1": 600, "symmetry": "Eu (⊥ c)", "relative_intensity": 18, "raman_active": false, "kinetic_energy": "O 99%"}, {"frequency_cm-1": 806, "symmetry": "Ag", "relative_intensity": null, "raman_active": true, "kinetic_energy": "O 100%", "motion": "stretches W–O"}], "all_absorbing_lines_cm-1": [91, 97, 135, 152, 162, 184, 248, 252, 316, 317, 374, 395, 407, 438, 523, 561, 598, 600], "their_relative_intensities": [0, 9, 18, 1, 2, 0, 7, 24, 51, 100, 3, 5, 0, 40, 6, 10, 7, 18]}, "ground_state": {"method": "r²SCAN", "program": "dft", "energy_above_hull_meV_per_atom": 0, "magnetic_order": "none"}, "notes_on_the_results": {"notes": ["The Born charges, as means over directions and each element's atoms, are 3.84 for Lu, 7.77 for W and −2.57 for O."]}, "run_times": {"this_property": ["r²SCAN DFPT Γ-point phonons, permittivity and Born charges with their ground state (19 atoms, 54 k-points, 96-point k-mesh for the field's response in a reduced basis): 6.3 min on 16 vCPUs (AMD EPYC)."]}}